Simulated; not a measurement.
{"formula": "K2Cu2IrO6", "space_group": "R-3m", "property": "magnetic ground state among collinear orders", "method": {"name": "r²SCAN", "program": "dft", "known_error": "On oxides and halides that come out as metals without a U in our tests, it told rightly whether a magnet has a net moment or is an antiferromagnet in 25 of 44, and gave moments to 32 of 38 that have no magnetic order. Its competing phases and elements may have used any of our builds. Put on one zero, their energies agreed within 0.13 meV per atom in nine of ten, but about one magnetic run in fifty ended in another state."}, "notes": ["The moments are spins alone, and a site's is that within a sphere whose radius is about 0.4 of its atom's shortest bond.", "The values with spin–orbit coupling rest on a further run, with no atom moved and the spins started along c. All the others leave it out.", "Without a U, r²SCAN can turn an insulating oxide or halide with moments into a metal.", "r²SCAN can give a metal moments that are too large, or that the real one lacks, and can choose the wrong order."], "caution": "Some of these results are doubtful; see the notes after them.", "structure": {"cell": {"a": 5.748, "c": 16.374}, "sites": [["K", "6c", 0, 0, 0.2115], ["Cu", "6c", 0, 0, 0.3983], ["Ir", "3a", 0, 0, 0], ["O", "18h", 0.1529, 0.8471, 0.071]], "relaxed_in": "r²SCAN", "starting_structure": "a calculated one from the Alexandria database"}, "values": {"magnetic_order": "antiferromagnetic", "kind_of_order_is_decided_in_this_method": true, "net_moment_μB_per_formula_unit": 0.0, "site_moments_μB": {"Cu": [0.3, -0.3], "O": [0.11, -0.11]}, "with_spin_orbit": {"sizes_of_spin_moments_μB": {"Cu": 0.33}}, "without_it_on_the_same_k_points": {"sizes_of_spin_moments_μB": {"Cu": 0.32}}, "list_of_orders": [{"order": "the ground state's order (spins opposed in all of the Cu–Cu pairs at 3.32 Å and all at 3.94 Å)", "energy_meV_per_magnetic_atom": -5.2}, {"order": "spins opposed in none of the Cu–Cu pairs at 3.32 Å and all at 3.94 Å", "energy_meV_per_magnetic_atom": -5.1}, {"order": "no moments", "energy_meV_per_magnetic_atom": 0}]}, "ground_state": {"method": "r²SCAN", "program": "dft", "energy_above_hull_meV_per_atom": 100}, "notes_on_the_results": {"notes": ["By their coarse meshes of k-points, the list's energies can be several meV off.", "Spins are opposed in all of the Cu–Cu pairs at 3.33 Å and in all at 3.94 Å. The spins form alternating (001) layers, 2.1 to 3.3 Å apart.", "This is the lowest state found from nine collinear starts. The list's distances and energies, per Cu, are from rougher runs with fewer k-points, on the structure relaxed from parallel spins. With the two compared states relaxed and with the full k-points, this state lies 5.8 meV per Cu below the state without moments.", "Spin–orbit coupling takes the ground state's density of states at the Fermi level from 0.39 to 0.51 per eV per atom."]}}